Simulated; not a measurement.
{"formula": "Rb8Br4Cl3", "space_group": "C2/m", "property": "effective masses", "method": {"name": "r²SCAN+rVV10 without spin–orbit coupling or phonons, as the bare bands' conductivity masses, averaged over each edge's carriers at 300 K", "program": "The DFT code and BoltzTraP2 26.3.1", "known_error": "We have no test on magnets or on bands as narrow as its holes', whose masses depend strongly on the functional, and whose real carriers often hop as small polarons."}, "notes": ["A carrier's mass is the harmonic mean over directions.", "The distance to the next band is the least at one k-point, among the states within 0.1 eV of the edge.", "The moments are held in their order, which a real crystal may have lost at 300 K. Another order, even of nearly the same energy, can halve or double a heavy mass.", "The remaining notes are on the crystal's structure and ground state.", "r²SCAN+rVV10 can choose the wrong magnetic order, or give one to a crystal that really has none."], "values": {"electron_mass_mₑ": 0.89, "electron_masses_by_direction_mₑ": {"at 3° from the normal to the ab plane": 1.9, "across that direction": 0.7}, "electron_density_of_states_mass_mₑ": 0.81, "effective_density_of_conduction_states_at_300_K_per_cm3": 1.8e+19, "distance_to_the_next_conduction_band_of_its_spin_eV": 0.99, "hole_mass_mₑ": 3.7, "hole_masses_by_direction_mₑ": {"along b": 3.4, "along a": 3.4, "normal to the ab plane": 4.5}, "hole_density_of_states_mass_mₑ": 4.4, "effective_density_of_valence_states_at_300_K_per_cm3": 2.3e+20, "distance_to_the_next_valence_band_of_its_spin_eV": "over 3"}, "structure": {"cell": {"a": 13.466, "b": 13.468, "c": 9.526, "beta": 135}, "sites": [["Rb", "4g", 0, 0.2541, 0], ["Rb", "4h", 0, 0.2478, 0.5], ["Rb", "4i", 0.2518, 0, 0.508], ["Rb", "4i", 0.2522, 0, 0.9958], ["Br", "2a", 0, 0, 0], ["Br", "2d", 0, 0.5, 0.5], ["Br", "4e", 0.25, 0.25, 0], ["Cl", "2b", 0, 0.5, 0], ["Cl", "4f", 0.25, 0.25, 0.5]], "relaxed_in": "r²SCAN+rVV10", "starting_structure": "a calculated one from the Alexandria database"}, "ground_state": {"method": "r²SCAN+rVV10", "program": "dft", "energy_above_hull_meV_per_atom": 31, "magnetic_order": "antiferromagnetic"}, "notes_on_the_results": {"notes": ["Holes: 3.40 mₑ along b, 3.43 along a and 4.49 normal to the ab plane, with a harmonic mean of 3.71. Their density-of-states mass, with all bands and valleys, is 4.35 mₑ. At the edge's own wavevector, the next band of its spin lies 4.36 eV lower. Among the states within 0.1 eV of the edge, that vertical distance falls to about 4.19 eV.", "The magnetic cell is twice as large as the crystal's primitive cell. That folds the bands, so the next band can be the same one, brought from another wavevector.", "The remaining notes are on the crystal's structure and ground state.", "Each spin is spread over several atoms or lies between them. The spin density's absolute value adds up to 0.95 μB per formula unit, and the moments within atomic spheres, without their signs, to 0.11. The state that counts as parallel spins has a net moment of 1.00 μB per formula unit."]}, "run_times": {"this_property": ["r²SCAN+rVV10 single point with band energies, 5 runs (30 atoms, 32 k-points, spin-polarised): from 2.3 min (bands at 259 k-points) to 4.3 min (bands at 320 k-points) on 16 vCPUs (Intel Xeon), summing to 16 min.", "BoltzTraP2, band interpolation and Boltzmann transport (30 atoms, 4 bands, 369 irreducible k-points): 3 s on 4 vCPUs (AMD EPYC).", "Together these used 4.2 vCPU-hours."]}}